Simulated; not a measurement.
{"formula": "Y3Al5O12", "space_group": "Ia-3d", "property": "barrier to an ion's migration", "of": {"ion": "Y", "charge": 3, "mechanism": "vacancy", "path": "the easiest"}, "method": {"name": "HSE06 in a supercell, on paths from nudged elastic bands in the learned potential PET-MAD", "program": "The DFT code, with UPET 0.3.1 and ASE 3.30 for the paths", "known_error": "In our tests on 21 barriers of charged defects in insulators, nearly all of them vacancies, HSE06 missed the measured one by 0.16 eV on average and was too low in 17, where r²SCAN missed by 0.13 eV; none of those had a charge of over 2, for which supercells err more; the highest of those barriers is about 2.7 eV."}, "notes": ["The barrier is the least energy, above the lowest form of one isolated vacancy, at which the hops that were found join into an endless path. The energy to make the vacancy, its binding to other defects, and zero-point motion are left out.", "The supercell has 80 atoms and repeats every 10.4 Å, with the crystal's lattice held. The vacancy is made by removing Y³⁺, against a uniform background charge, so no polaron goes with it. A real vacancy may take a lower charge than that. The lattice is r²SCAN's, and HSE06's own could give another barrier. The potential has no notion of charge, so its own energies may be those of another charge.", "The potential's own values and the size corrections come from structures that the learned potential PET-MAD relaxed and DFT didn't. The potential was trained on r²SCAN, and has no notion of charge.", "Each energy has its own size correction, for the strain between the defect and its periodic copies, which the potential finds in a cell of 320 atoms. By a sum over point charges, the charge's interaction with its copies makes the barrier too high by about 2.0 eV divided by the static permittivity, which wasn't calculated.", "HSE06 samples the supercell's whole zone with one special k-point.", "The search follows a limited number of forms and hops, and can miss a lower path.", "Fixed settings of the search for hops, unless a run says otherwise: BFGS relaxes the defect's forms to 0.015 eV/Å or for 150 steps, whichever comes first. A band starts with 5 to 9 images between its ends, and has springs of 1 eV/Å² and the improved tangent. FIRE moves it to 0.3 eV/Å or for 25 steps, and then, with its top image climbing and looser limits for the others, to 0.04 eV/Å or for 80 steps. A band that passes a resting place is split there. A top image that hasn't settled is then moved on its own, by BFGS. A hop is given up if its ends relax to other places, if over 0.12 eV/Å is left on its top image, or if an atom jumps over 2.2 Å between images. In a larger cell BFGS relaxes each form and saddle to 0.01 eV/Å or for 110 steps, with a saddle kept from moving along its band. Any band still running 120 minutes into the search is stopped, and so is any relaxation at 180 minutes.", "Fixed settings of DFT's correction of a hop: it takes up to 10 quasi-Newton steps, which start from the potential's force constants and move no atom over 0.2 Å. They end once the next is predicted to change the energy by under 0.02 eV, or 0.06 after the last that is allowed, and that change is added. A saddle whose first forces reach 0.15 eV/Å (rms) is also tested by a step off it, if any step is left. HSE06 takes its own such steps after the semilocal functional's, from that one's geometry and force constants wherever it has settled the cell.", "The remaining notes are on the crystal's structure and ground state.", "The gap in r²SCAN is typically 20 to 30% too narrow, by our tests."], "caution": "Some of these results are doubtful; see the notes after them.", "values": {"barrier_eV": 2.87, "path_crosses_the_crystal": "in all three directions", "hops_calculated_in_DFT": [{"between": "two Y sites", "length_Å": 3.68, "direction": "along ⟨211⟩", "saddle_above_the_lowest_form_eV": 2.87}], "neighbours_of_the_moving_ion": {"at_the_limiting_saddle": "4 O at 2.07 to 2.32 Å, 2 more O at 2.45 to 2.59 Å and 4 Al at 2.82 to 3.29 Å", "nearest_other_atom_there": "Y at 3.00 Å", "nearest_O_there_had_they_not_moved": "1.68 to 2.28 Å", "nearest_O_when_it_is_on_its_lattice_site": "8 at 2.31 to 2.44 Å"}, "size_correction_in_the_barrier_eV": -0.18, "by_the_learned_potential_alone": {"barrier_eV": 3.01, "energies_along_the_limiting_hop_without_size_correction_eV": [0.0, 0.6, 2.04, 3.14, 3.17, 3.19, 2.36, 0.7, 0.0], "limiting_hop_bows_by_Å": 0.5}}, "structure": {"cell": {"a": 12.01}, "sites": [["Y", "24c", 0.125, 0, 0.25], ["Al", "16a", 0, 0, 0], ["Al", "24d", 0.375, 0, 0.25], ["O", "96h", 0.0307, 0.0504, 0.6489]], "relaxed_in": "r²SCAN", "starting_structure": "a measured one from the Crystallography Open Database"}, "ground_state": {"method": "r²SCAN", "program": "dft", "energy_above_hull_meV_per_atom": 0, "magnetic_order": "none"}, "notes_on_the_results": {"notes": ["For comparison, r²SCAN by the DFT code puts the limiting saddle 2.97 eV above the same form of the vacancy, with the same correction for the cell's size, where HSE06 has 2.87.", "On the vacancy and the saddle as r²SCAN had relaxed them, HSE06 found forces of 0.07 and 0.09 eV/Å (rms), so small that the gain from relaxing was only estimated.", "The potential's own barrier is rough, as any over 3 eV is, since a potential learns few cells that are so squeezed.", "In the supercell the potential has 3.19 eV for the saddle that limits its own easiest path, and on the same structures, with no atom moved, a second potential, PET-OMat, has 2.78 eV."]}, "run_times": {"this_property": ["HSE06 single point, 3 runs: from 20 s (80 atoms, 2 k-points) to 41 s (79 atoms, 1 k-point, charged cell) on 16 vCPUs (AMD EPYC), summing to 92 s.", "r²SCAN single point, 8 runs: from 17 s (80 atoms, 2 k-points) to 33 s (79 atoms, 1 k-point, charged cell) on 4 vCPUs, summing to 4.0 min.", "The learned potential PET-MAD, relaxations and nudged elastic bands for a vacancy's hops (79 atoms, at least 1 path, minima and saddles relaxed again with 319 atoms): 93 s on 16 vCPUs (Intel Xeon).", "The learned potential PET-MAD, finite-difference Hessian to precondition DFT's steps, 2 runs (79 atoms): 78 to 83 s each on 4 vCPUs (AMD EPYC).", "Together these used 76 vCPU-minutes."]}}